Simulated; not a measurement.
{"material": "R-3m Ba₂NF(0001) on Pnma GeSe(100)", "family": "junctions of semiconductors and insulators", "design": {"substrate": "GeSe", "film": "Ba2NF", "fit": 1}, "method": "One abrupt interface between two stoichiometric slabs in vacuum, at 0 K, with the film strained to the substrate. Indices are on the axes of each space group's standard setting. Each crystal was relaxed beforehand in r²SCAN+rVV10 in VASP. The learned potential PET-MAD ranked its faces and endings, and with D3 chose the arrangement, and but for magnetic metals and some other magnets set the film's thinning and inner displacements and each slab's far face, which DFT holds as they are. r²SCAN+rVV10 in our DFT code (PAW, 480 eV, dipole correction) relaxed up to 6 Å on each side of the interface, and the same atoms of each slab alone, for up to three pairs of endings. The values are those of the pair with the highest work of separation less the cost of its two cuts, which is the potential's less what the bare slabs gain in DFT. Band edges are those of the unstrained bulk crystals in HSE06, plus any spin–orbit shift from r²SCAN in VASP, lined up by the atoms' potentials in each slab's middle, and followed to the interface along any field there.", "check_against_measurements": {"summary": "The valence offsets were compared with published measurements on 103 pairs, whatever face was measured, and the conduction offsets on 40, many of them derived from measured gaps. They were 0.91 and 0.93 eV off (root mean square). Half of the valence offsets were within 0.38 eV, but 19 missed by over 1 eV, and the worst by 3.9 eV. Sorted afterwards, those with a face that is said to be made neutral by a partly filled plane, or with a warning of a field, did no better than predicting no change, and those with a gap of over 6 eV were about 1.2 eV off. The work and the dipole are unchecked. About a fifth of the library was added after this comparison: most of its magnets, ordered alloys and semimetals, every crystal of over 24 atoms, and those with Pr, Nd or a noble gas.", "properties": {"valence offset": {"bar": "missed, with a mean error in a change of 0.92 eV, against a bar of 0.35 and 1.76 for predicting no change", "least_change_taken_as_resolved": "0.95 eV"}, "conduction offset": {"bar": "missed, with a mean error in a change of 0.70 eV, against a bar of 0.35 and 1.42 for predicting no change", "least_change_taken_as_resolved": "0.95 eV"}}}, "known_limit": "Our DFT code often warns that a k-mesh, which is shifted off Γ, lacks the crystal's symmetry. For 107 bulk crystals with that warning, the HSE06 gaps were within 0.1 eV of VASP's. Its effect on the slabs is untested.", "warnings": ["Nothing tests how far the two crystals would react in time, or whether this interface could be grown. Other faces, endings or oxygen contents can give very different values."], "caution": "Some of these results are doubtful; see the notes after them.", "substrate": {"formula": "GeSe", "space_group": "Pnma", "lattice_lengths_A": [10.904, 3.785, 4.571], "face": "(100)", "cells_in_the_ending": 1, "outer_planes_before_relaxing": "GeSe, GeSe at 2.6 Å", "on_the_relaxed_bare_face": "each element's outermost atom lies at a depth of 0.0 Å for Ge and 0.2 Å for Se", "hse06_gap_eV": 1.33, "r2scan_rvv10_gap_without_spin_orbit_coupling_eV": 1.04, "spin_orbit_coupling_included": true, "bare_ionisation_energy_eV": 4.96, "bare_electron_affinity_eV": 3.63}, "film": {"formula": "Ba2NF", "space_group": "R-3m", "lattice_lengths_A": [3.977, 3.977, 19.709], "face": "(0001)", "cells_in_the_ending": 2, "outer_planes_before_relaxing": "F, Ba₂ at 1.8 Å", "on_the_relaxed_bare_face": "each element's outermost atom lies at a depth of 0.0 Å for F, 1.3 Å for Ba and 2.8 Å for N", "note": "The lattice lengths are the unstrained crystal's, and the bare levels the strained film's.", "hse06_gap_eV": 1.84, "r2scan_rvv10_gap_without_spin_orbit_coupling_eV": 1.1, "spin_orbit_coupling_included": true, "bare_ionisation_energy_eV": 3.48, "bare_electron_affinity_eV": 1.64}, "fit": "4 cells of Ba₂NF(0001) on 3 of GeSe(100), with [11-20] along [010], in 51.9 Å² and 124 atoms; the film is strained by −0.4% and −4.8% in the plane and +2.3% along its normal", "values": {"valence_offset_eV": 0.65, "conduction_offset_eV": 1.15, "work_of_separation_J_per_m2": 0.45, "shortest_distance_across_A": 2.24, "interface_dipole_eV": -0.83, "alignment": "staggered (type II), with the lower conduction edge in GeSe and the higher valence edge in Ba₂NF"}, "standard_errors": {}, "definitions": {"valence_offset_eV": "The film's valence edge less the substrate's.", "conduction_offset_eV": "The film's conduction edge less the substrate's.", "work_of_separation_J_per_m2": "The energy to part the interface into two relaxed slabs, with the film still strained.", "shortest_distance_across_A": "The shortest distance between an atom of the substrate and one of the film.", "interface_dipole_eV": "How far joining raises the film's levels against the substrate's, from where a common vacuum level puts them."}, "search": ["the learned potential PET-MAD, with D3's dispersion, relaxed 32 placings, and has a work of separation of 0.50 J/m² for this one", "GeSe ends, before relaxing and in one cell of its face, in GeSe, GeSe at 2.6 Å", "Ba₂NF(0001) is made neutral by a partly filled outer plane, and ends, before relaxing and in 2 cells of its face, in F, Ba₂ at 1.8 Å"], "other_endings": [], "bonding": "shortest distance across 2.24 Å (F–Ge, the film's atom first); contacts within 1.17 times their covalent radii and 0.7 Å of both atoms' shortest: Ba–Se 1.9 per nm² at 3.71 Å", "structure": {"cell_A": [[3.785, 0.0, 0.0], [0.0, 13.713, 0.0], [0.0, 0.0, 67.2]], "symbols": "Ge Se Se Ge Ge Se Se Ge Ge Se Se Ge Ge Se Se Ge Ge Se Se Ge Ge Se Se Ge Ge Se Se Ge Ge Se Se Ge Ge Se Se Ge Ge Se Se Ge Ge Se Se Ge Ge Se Se Ge Ge Se Se Ge Ge Se Se Ge Ge Se Se Ge F Ba Ba N N Ba Ba F F Ba Ba N N Ba Ba F F Ba Ba N N Ba Ba F F Ba Ba N N Ba Ba F F Ba Ba N N Ba Ba F F Ba Ba N N Ba Ba F F Ba Ba N N Ba Ba F F Ba Ba N N Ba Ba F", "substrate_atoms": 60, "positions_from_the_learned_potential_A": [[2.83, 2.82, 7.03], [0.94, 4.54, 7.24], [2.84, 2.26, 9.5], [0.94, 0.55, 9.72], [2.84, 4.04, 12.55], [0.95, 2.34, 12.81], [2.84, 0.05, 15.04], [0.95, 1.75, 15.31], [2.84, 2.82, 18.0], [0.95, 4.52, 18.27], [2.84, 2.23, 20.5], [0.95, 0.53, 20.76], [2.84, 4.04, 23.45], [0.95, 2.34, 23.72], [2.84, 0.05, 25.95], [0.95, 1.75, 26.22], [2.82, 2.78, 29.22], [0.93, 4.51, 29.36], [2.82, 2.11, 31.74], [0.92, 0.33, 31.68], [2.83, 7.39, 7.03], [0.94, 9.11, 7.24], [2.84, 6.83, 9.5], [0.94, 5.12, 9.72], [2.84, 8.61, 12.55], [0.95, 6.91, 12.81], [2.84, 4.62, 15.04], [0.95, 6.33, 15.31], [2.84, 7.39, 18.0], [0.95, 9.09, 18.27], [2.84, 6.81, 20.5], [0.95, 5.1, 20.76], [2.84, 8.61, 23.45], [0.95, 6.91, 23.72], [2.84, 4.62, 25.95], [0.95, 6.33, 26.22], [2.81, 7.46, 28.99], [0.92, 9.17, 29.3], [2.82, 6.87, 31.49], [0.93, 5.2, 31.75], [2.83, 11.96, 7.03], [0.94, 13.68, 7.24], [2.84, 11.4, 9.5], [0.94, 9.69, 9.72], [2.84, 13.18, 12.55], [0.95, 11.48, 12.81], [2.84, 9.19, 15.04], [0.95, 10.9, 15.31], [2.84, 11.96, 18.0], [0.95, 13.66, 18.27], [2.84, 11.38, 20.5], [0.95, 9.67, 20.76], [2.84, 13.18, 23.45], [0.95, 11.48, 23.72], [2.84, 9.19, 25.95], [0.95, 10.9, 26.22], [2.81, 12.09, 28.89], [0.92, 0.06, 29.09], [2.82, 11.45, 31.59], [0.92, 9.74, 31.75], [2.78, 8.32, 60.17], [2.77, 10.49, 58.76], [0.88, 7.14, 58.84], [0.88, 9.39, 57.34], [2.77, 5.97, 57.11], [0.88, 11.69, 55.69], [2.77, 8.21, 55.74], [0.87, 7.06, 53.8], [2.77, 10.49, 53.8], [0.87, 9.34, 51.97], [2.77, 5.91, 51.97], [2.77, 8.2, 50.44], [0.88, 11.63, 50.44], [2.77, 10.49, 48.91], [0.87, 7.06, 48.91], [2.77, 5.92, 47.08], [0.87, 9.34, 47.08], [2.77, 8.2, 45.25], [0.87, 11.63, 45.25], [0.88, 7.06, 43.71], [2.77, 10.49, 43.71], [0.87, 9.35, 42.18], [2.77, 12.78, 42.18], [0.87, 11.63, 40.35], [2.77, 8.2, 40.35], [0.9, 7.08, 38.33], [2.78, 10.46, 38.37], [2.78, 5.84, 36.81], [0.87, 9.31, 36.97], [2.79, 8.19, 35.2], [0.88, 11.67, 35.28], [0.9, 6.89, 34.11], [2.78, 1.46, 60.17], [2.77, 3.64, 58.76], [0.88, 0.28, 58.84], [0.88, 2.53, 57.34], [2.77, 12.83, 57.11], [0.88, 4.83, 55.69], [2.77, 1.35, 55.74], [0.87, 0.2, 53.8], [2.77, 3.63, 53.8], [0.87, 2.48, 51.97], [2.77, 12.77, 51.97], [2.77, 1.34, 50.44], [0.88, 4.77, 50.44], [2.77, 3.63, 48.91], [0.87, 0.21, 48.91], [2.77, 12.77, 47.08], [0.87, 2.49, 47.08], [2.77, 1.34, 45.25], [0.87, 4.77, 45.25], [0.88, 0.2, 43.71], [2.77, 3.63, 43.71], [0.87, 2.49, 42.18], [2.77, 5.92, 42.18], [0.87, 4.77, 40.35], [2.77, 1.34, 40.35], [0.88, 0.17, 38.4], [2.78, 3.62, 38.5], [2.77, 12.73, 36.77], [0.88, 2.42, 37.13], [2.78, 1.4, 35.39], [0.9, 4.72, 35.38], [0.89, 0.24, 34.1]], "relaxed_positions_A": [[2.83, 2.82, 7.03], [0.94, 4.54, 7.24], [2.84, 2.26, 9.5], [0.94, 0.55, 9.72], [2.84, 4.04, 12.55], [0.95, 2.34, 12.81], [2.84, 0.05, 15.04], [0.95, 1.75, 15.31], [2.84, 2.82, 18.0], [0.95, 4.52, 18.27], [2.84, 2.23, 20.5], [0.95, 0.53, 20.76], [2.84, 4.04, 23.45], [0.95, 2.34, 23.72], [2.84, 0.05, 25.95], [0.95, 1.75, 26.22], [2.82, 2.76, 29.24], [0.93, 4.49, 29.35], [2.82, 2.16, 31.76], [0.92, 0.37, 31.72], [2.83, 7.39, 7.03], [0.94, 9.11, 7.24], [2.84, 6.83, 9.5], [0.94, 5.12, 9.72], [2.84, 8.61, 12.55], [0.95, 6.91, 12.81], [2.84, 4.62, 15.04], [0.95, 6.33, 15.31], [2.84, 7.39, 18.0], [0.95, 9.09, 18.27], [2.84, 6.81, 20.5], [0.95, 5.1, 20.76], [2.84, 8.61, 23.45], [0.95, 6.91, 23.72], [2.84, 4.62, 25.95], [0.95, 6.33, 26.22], [2.82, 7.46, 28.99], [0.93, 9.17, 29.3], [2.82, 6.9, 31.46], [0.93, 5.23, 31.76], [2.83, 11.96, 7.03], [0.94, 13.68, 7.24], [2.84, 11.4, 9.5], [0.94, 9.69, 9.72], [2.84, 13.18, 12.55], [0.95, 11.48, 12.81], [2.84, 9.19, 15.04], [0.95, 10.9, 15.31], [2.84, 11.96, 18.0], [0.95, 13.66, 18.27], [2.84, 11.38, 20.5], [0.95, 9.67, 20.76], [2.84, 13.18, 23.45], [0.95, 11.48, 23.72], [2.84, 9.19, 25.95], [0.95, 10.9, 26.22], [2.82, 12.07, 28.95], [0.93, 0.04, 29.05], [2.82, 11.45, 31.61], [0.93, 9.73, 31.77], [2.79, 8.32, 60.04], [2.79, 10.49, 58.63], [0.9, 7.13, 58.71], [0.89, 9.38, 57.21], [2.78, 5.97, 56.98], [0.89, 11.68, 55.56], [2.79, 8.2, 55.61], [0.89, 7.05, 53.67], [2.78, 10.48, 53.67], [0.89, 9.33, 51.84], [2.78, 5.91, 51.84], [2.79, 8.19, 50.31], [0.89, 11.62, 50.31], [2.78, 10.49, 48.78], [0.89, 7.06, 48.78], [2.78, 5.91, 46.95], [0.89, 9.34, 46.95], [2.78, 8.19, 45.12], [0.89, 11.62, 45.12], [0.89, 7.05, 43.59], [2.79, 10.48, 43.59], [0.89, 9.34, 42.05], [2.78, 12.77, 42.05], [0.89, 11.62, 40.22], [2.78, 8.2, 40.22], [0.89, 7.07, 38.29], [2.78, 10.44, 38.33], [2.78, 5.85, 36.75], [0.89, 9.29, 36.89], [2.79, 8.2, 35.15], [0.89, 11.67, 35.25], [0.9, 6.87, 34.02], [2.79, 1.46, 60.04], [2.79, 3.63, 58.63], [0.9, 0.28, 58.71], [0.89, 2.52, 57.21], [2.78, 12.82, 56.98], [0.89, 4.82, 55.56], [2.79, 1.34, 55.61], [0.89, 0.2, 53.67], [2.78, 3.63, 53.67], [0.89, 2.48, 51.84], [2.78, 12.76, 51.84], [2.79, 1.34, 50.31], [0.89, 4.77, 50.31], [2.78, 3.63, 48.78], [0.89, 0.2, 48.78], [2.78, 12.77, 46.95], [0.89, 2.48, 46.95], [2.78, 1.34, 45.12], [0.89, 4.76, 45.12], [0.89, 0.2, 43.59], [2.79, 3.62, 43.59], [0.89, 2.49, 42.05], [2.78, 5.91, 42.05], [0.89, 4.77, 40.22], [2.78, 1.34, 40.22], [0.89, 0.15, 38.38], [2.78, 3.61, 38.47], [2.78, 12.74, 36.69], [0.89, 2.37, 37.09], [2.78, 1.42, 35.39], [0.89, 4.73, 35.36], [0.89, 0.27, 33.95]], "largest_force_eV_per_A": 0.019}, "notes_on_the_results": {"warnings": ["Ba₂NF's bare levels, and so the dipole, are those of its partly filled plane, and may be far from a real surface's. So may the line-up, where the crystals hardly bond.", "The calculated cell of GeSe differs in shape from its measured one by over 5%, so the fit and the strains may not be the real crystal's."]}, "run_times": ["structure search with the learned potential PET-MAD and D3 (124 atoms): 241 s on 16 vCPUs (AMD EPYC).", "r²SCAN+rVV10 potentials and edges of a bulk crystal in our DFT code, 2 runs (4 to 8 atoms): 5 to 7 s each on 16 vCPUs (AMD EPYC).", "HSE06 band edges of a bulk crystal in our DFT code, 2 runs (4 to 8 atoms): 5 to 10 s each on 16 vCPUs (AMD EPYC).", "r²SCAN+rVV10 relaxation of a slab in our DFT code, 3 runs (60 to 124 atoms): 70 to 800 s each on 16 vCPUs (AMD EPYC, Intel Xeon).", "r²SCAN+rVV10 single point of a slab in our DFT code, 3 runs (60 to 124 atoms): 56 to 306 s each on 16 vCPUs (AMD EPYC)."]}